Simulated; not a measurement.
{"formula": "Tm", "space_group": "P6_3/mmc", "property": "relaxed structure and ground state", "method": {"name": "MS2", "program": "VASP 6.6.1", "in_general": "The crystal is relaxed with density functional theory in VASP, a plane-wave PAW code, using MS2, a meta-GGA functional, with spin. DFT starts from a learned potential's guess (PET-MAD or PET-OMat) where that lies near the starting structure, and from the starting structure too where the guess goes far. A few collinear magnetic orders are tried wherever a moment survives, and the relaxation keeps the starting symmetry unless such an order lowers it. All this is at 0 K, for perfectly ordered crystals, without zero-point energy, spin–orbit coupling, a Hubbard U or long-range dispersion forces. VASP gives the energies, forces and stresses, and our own optimiser moves the atoms and the cell, with the stress corrected for the finite cutoff. In our tests, runs on one structure settled in states up to 0.17 eV per atom apart, and volumes were up to 8% too small.", "caveats": ["Holding 4f in the core can leave false steps in formation energy against La and Lu, which keep it in the valence. We haven't measured them in MS2. A frozen 4f shell overstates the lanthanides' contraction. In our r²SCAN tests against measured cells, insulators' volumes were typically 2% too large with Pr or Nd and 1 to 2% too small with Dy to Tm, against 0.5% too large with Y, La or Lu.", "Our PAW files hold the 4f electrons of Tm in the core, as those of a trivalent ion, so its 4f moments and levels are left out unless a method treats that shell by name."]}, "notes": ["Tm is calculated as trivalent, with its 4f electrons held in the core, so their moment and levels are left out.", "Holding 4f in the core can leave false steps in formation energy against La and Lu, which keep it in the valence. We haven't measured them in MS2. A frozen 4f shell overstates the lanthanides' contraction. In our r²SCAN tests against measured cells, insulators' volumes were typically 2% too large with Pr or Nd and 1 to 2% too small with Dy to Tm, against 0.5% too large with Y, La or Lu."], "structure": {"cell": {"a": 3.507, "c": 5.436}, "sites": [["Tm", "2c", "1/3", "2/3", 0.25]], "relaxed_in": "MS2", "starting_structure": "a measured one from the Crystallography Open Database", "before_relaxation": {"space_group": "P6_3/mmc", "cell": {"a": 3.543, "c": 5.571}, "sites": [["Tm", "2c", "1/3", "2/3", 0.25]]}}, "values": {"volume_Å3_per_atom": 28.95, "density_g_per_cm3": 9.69, "formation_energy_eV_per_atom": 0.0, "band_gap_eV": 0.0, "magnetic_order_without_4f_moments": "none"}, "measured": ["Measured at an unlisted temperature: a = 3.543 Å and c = 5.571 Å (Harris and Raynor, Journal of the Less-Common Metals 17, 336, 1969; COD 1540058). The relaxed volume is 4.4% smaller."], "notes_on_the_results": {"notes": ["Relaxed Tm: space group P6_3/mmc, 2 atoms in the primitive cell, 28.95 Å³ per atom, 9.69 g/cm³", "Neighbours: Tm has 12 Tm (6 at 3.39 and 6 at 3.51 Å) [anticuboctahedron].", "Formation energy: 0.000 eV per atom, from hcp Tm (space group P6_3/mmc).", "Magnetism: no moments. Tm's 4f moment is left out, since its 4f electrons are held in the core.", "This is the lowest state found from five collinear starts. On the structure relaxed from parallel spins, rougher runs with fewer k-points give the states these energies in meV per Tm: parallel, −0.7; no moments, 0. With each relaxed and with the full k-points, none of them keeps its moments.", "Band gap (MS2): none, so it is a metal. The density of states at the Fermi level, averaged over about 0.1 eV, is 1.56 per eV per atom."]}, "run_times": {"this_calculation": ["VASP, MS2 single point, 7 runs (light settings): from 11 s (2 atoms, 847 k-points) to 2.5 min (4 atoms, 504 k-points, spin-polarised) on 4 vCPUs (AMD EPYC), summing to 6.6 min.", "The learned potential PET-OMat, finite-difference Hessian to precondition DFT's relaxation, 4 runs (2 atoms): 10 to 12 s each on 4 vCPUs (AMD EPYC), summing to 43 s.", "VASP, MS2 relaxation, 2 runs (2 atoms, 3 steps): 1.9 min (968 k-points) and 2.1 min (2,250 k-points) on 4 vCPUs (AMD EPYC).", "VASP, MS2 relaxation, 2 runs (2 atoms, 2,250 k-points, spin-polarised, 3 steps): 3.0 to 3.5 min each on 16 vCPUs (AMD EPYC).", "VASP, MS2 single point with band energies (2 atoms, 847 k-points, bands at 174 k-points): 85 s on 4 vCPUs (AMD EPYC).", "Together these used 2.6 vCPU-hours."]}}